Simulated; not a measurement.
{"formula": "ZnBeO2", "space_group": "I-42d", "property": "Seebeck coefficient against doping and temperature", "of": {"carriers": "holes"}, "method": {"name": "Boltzmann equation at a constant relaxation time, on HSE06's bands with spin–orbit coupling, as our own script fitted them to its levels and r²SCAN's", "program": "The DFT code and BoltzTraP2 26.3.1", "known_error": "In our only tests with gaps over 1 eV in r²SCAN, on three oxides and TiCoSb, whose gaps reach 2.2 eV, it fell short of all 14 measured coefficients, typically by a third."}, "notes": ["BoltzTraP2 interpolated the bands from 163 k-points that symmetry leaves distinct, and misses further points near the edges by about 1 meV.", "Each mass is that of one parabolic band with as many holes and the same conductivity or Seebeck coefficient.", "The values without an axis are for grains of all orientations side by side.", "While one sign of carrier conducts, the coefficient depends on how the relaxation time changes with energy, and not on its length. The second set of values has scattering in proportion to the density of states, which in doped crystals missed measurements by more, nearly always falling short, and sometimes had the wrong sign.", "Doping only moves the Fermi level in the static crystal's bands, which is crude at 10²¹ per cm³. Phonon drag and polarons are left out, and whether the crystal can be so doped or so heated isn't calculated.", "The remaining notes are on the crystal's structure and ground state.", "The gap in r²SCAN is typically 20 to 30% too narrow, by our tests."], "caution": "Some of these results are doubtful; see the notes after them.", "values": {"net_doping_per_cm3": [1e+18, 1e+19, 1e+20, 1e+21], "seebeck_coefficient_microvolt_per_K": {"300 K": [630, 434, 258, 134], "600 K": [790, 592, 397, 219], "900 K": [855, 657, 459, 267]}, "seebeck_coefficient_with_scattering_by_density_of_states_microvolt_per_K": {"300 K": [494, 299, 126, 41], "600 K": [647, 450, 258, 105], "900 K": [739, 541, 345, 168]}, "seebeck_coefficient_by_axis_microvolt_per_K": {"a": {"300 K": [651, 455, 273, 136], "600 K": [799, 601, 405, 224], "900 K": [860, 662, 464, 272]}, "c": {"300 K": [599, 404, 234, 130], "600 K": [774, 576, 382, 209], "900 K": [843, 645, 448, 258]}}, "conductivity_over_relaxation_time_1e18_per_ohm_m_s": {"300 K": [0.016, 0.16, 1.5, 13], "600 K": [0.012, 0.12, 1.2, 11], "900 K": [0.0097, 0.097, 0.97, 9.3]}, "conductivity_over_relaxation_time_by_axis_1e18_per_ohm_m_s": {"a": {"300 K": [0.014, 0.14, 1.4, 13], "600 K": [0.012, 0.12, 1.2, 11], "900 K": [0.01, 0.1, 1.0, 9.6]}, "c": {"300 K": [0.019, 0.19, 1.7, 13], "600 K": [0.012, 0.12, 1.2, 10], "900 K": [0.0092, 0.092, 0.91, 8.6]}}, "fermi_level_below_the_valence_band_top_eV": {"300 K": [-0.11, -0.05, 0.02, 0.11], "600 K": [-0.31, -0.19, -0.07, 0.06], "900 K": [-0.55, -0.37, -0.19, 0.0]}, "conductivity_mass_in_electron_masses": {"300 K": [1.8, 1.8, 1.9, 2.2], "600 K": [2.4, 2.4, 2.4, 2.6], "900 K": [2.9, 2.9, 2.9, 3.0]}, "seebeck_mass_in_electron_masses": {"300 K": [2.9, 2.9, 3.4, 5.2], "600 K": [5.0, 5.0, 5.1, 5.7], "900 K": [5.5, 5.5, 5.5, 5.6]}, "highest_power_factor_over_relaxation_time_1e10_W_per_m_K2_s": {"300 K": 23, "600 K": 53, "900 K": 66}, "doping_at_that_power_factor_per_cm3": {"300 K": 1e+21, "600 K": 1e+21, "900 K": 1e+21}, "seebeck_coefficient_at_that_power_factor_microvolt_per_K": {"300 K": 134, "600 K": 219, "900 K": 267}, "gap_of_these_bands_eV": 4.62}, "structure": {"cell": {"a": 4.256, "c": 7.915}, "sites": [["Zn", "4a", 0, 0, 0], ["Be", "4b", 0, 0, 0.5], ["O", "8d", 0.312, 0.25, 0.125]], "relaxed_in": "r²SCAN", "starting_structure": "a calculated one from the Materials Project"}, "ground_state": {"method": "r²SCAN", "program": "dft", "energy_above_hull_meV_per_atom": 43, "magnetic_order": "none"}, "notes_on_the_results": {"notes": ["The bands are r²SCAN's, corrected by a fit to HSE06's own levels at 60 k-points. Near the edges the fit misses a point that is left out of it by about 3 meV, on average.", "The bands have a gap of 4.62 eV, against a gap of 3.37 eV in r²SCAN with spin–orbit coupling.", "Within 0.3 eV of their top, the valence bands have maxima at Γ (one valley) and at Γ (one valley, shared by 2 bands, 0.17 eV lower).", "The highest power factor is sought among the dopings of 10¹⁷ to 10²¹ per cm³ that give the coefficient the carriers' own sign, and leave the Fermi level within 0.5 eV of the gap. At 300, 600 and 900 K it is still rising at one of those limits."]}, "run_times": {"this_property": ["r²SCAN+SOC single point with band energies, 2 runs (8 atoms, 128 k-points): 8 s (bands at 66 k-points) and 8 s (bands at 94 k-points) on 16 vCPUs (AMD EPYC).", "r²SCAN+SOC single point with band energies, 4 runs (8 atoms, 128 k-points): from 8 s (bands at 12 k-points) to 12 s (bands at 4 k-points) on 4 vCPUs (AMD EPYC), summing to 40 s.", "Gaussian-process model of a hybrid's correction to the bands, 3 runs: 2 to 3 s each on 4 vCPUs (AMD EPYC), summing to 7 s.", "HSE06+SOC single point with band energies, 2 runs (8 atoms, 75 k-points, light settings): 35 s (bands at 20 k-points) and 44 s (bands at 28 k-points) on 16 vCPUs (AMD EPYC).", "BoltzTraP2, band interpolation and Boltzmann transport (8 atoms, 10 bands, 163 irreducible k-points): 11 s on 4 vCPUs (AMD EPYC).", "BoltzTraP2, band interpolation and search for valleys (8 atoms, 10 bands, 163 irreducible k-points): 5 s on 4 vCPUs (AMD EPYC).", "Together these used 30 vCPU-minutes."]}}